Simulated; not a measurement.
{"property": "binding energies and charge levels of a defect pair", "host": "zircon, ZrSiO₄", "formula": "ZrSiO4", "space_group": "I4_1/amd", "defect": "F on a site of O next to P on a site of Si", "symbol": "F_O–P_Si", "method": "The defects' values and the gaps are calculated by DFT, and not measured. The main ones are the hybrid HSE06's, with PBE0's and r²SCAN's beside them where those were obtained. The program is the DFT code (and for some runs version 0.2.0), a plane-wave PAW code, at 420 eV, with one mean-value k-point in each supercell. In every functional the cell is held at r²SCAN's lattice, and the host's sites and the distances between them are r²SCAN's. At each charge r²SCAN relaxed many starts in the small cell (sites, bonds made or broken, spins and random moves), and the best of those in the main cell. HSE06 then relaxed the best few at the charges that might be stable, with further starts where a carrier might settle on one atom. PBE0, whose gap is wider, relaxed HSE06's lowest states again. Charged cells have Kumagai and Oba's correction (Phys. Rev. B 89, 195205), by our own code, with the static permittivity. Band edges are the perfect crystal's in the same functional, a hybrid's from a coarse mesh plus r²SCAN's change to a fine one, and they aren't shifted to the measured gap. As a check of the size, r²SCAN's lowest structures were relaxed again in the large cell. There is no spin–orbit coupling, dispersion term or vibrational energy. Each run's spin is collinear and fixed. Open shells with no net spin were tried only on dangling bonds in a covalent crystal, or where some moments had turned over by themselves. Holes on separate anions were mostly tried only with parallel spins, so their net spin is undecided.", "known_error": "Against 60 measured levels of pairs, most of them in Si and none a deep one in an oxide, this method's HSE06 missed by 0.09 eV on average and by at most 0.42, so close levels or spins may be in the wrong order, and 14 of the 60 came out metastable or at or beyond a band's edge. Against 18 measured binding energies HSE06 missed by 0.21 eV on average and by at most 0.74, nearly always binding too strongly. Other functionals' values weren't checked against measurements. Levels in wide-gap oxides and nitrides are probably less sure, since they move with the share of exact exchange. The large cell moved about 95% of r²SCAN's levels and bindings by 0.09 eV or less, though it tends to move a layered host's further. Searching 61 defects again, with three times the random moves, found a lower state in HSE06 for 5 of them, by 0.2 to 0.5 eV, and at 7 of 183 stable charges.", "definitions": "The two parts are nearest neighbours of their kinds of site, and an interstitial lies beside its partner or on an atom beside it. A binding energy is the separate parts' energy less the pair's, so it's positive where they attract. At a fixed charge the parts share it in the cheapest way that their counted states allow, which may leave a hole (h⁺) or an electron (e⁻) to the crystal. At a given Fermi level each has its own stable charge, and electrons come and go at that level. A neutral defect is the lowest of its neutral state and its charged ones with their carriers given to the crystal, at the band's edge or self-trapped. Each charge has the lowest sites, shape and spin that were found for it, so a level may join states on unlike sites. Levels are thermodynamic. Stable charges, structures and unlabelled values are HSE06's. A level at or just beyond an edge is of a localised state, and may lie inside the real gap, above all where HSE06's is too narrow. Another functional's values are for the same charges, from its own valence band, and may lie outside its own gap. They're left out where no such state was obtained in it, or its lowest isn't counted. A state isn't counted if a carrier has over 30% of its weight spread on the far half of the atoms, so shallow, hydrogen-like levels are missing, and such a donor or acceptor shows as charged across the gap. Nor is one in which the host breaks down at an extreme charge, by joining its anions with more holes than the parts bring or by further atoms leaving their sites, though most that have a milder charge's shape do count, as do most pairs with v_O at +2. Such states weren't searched in full. A state's energy is its cell's less the perfect cell's, with its electrons exchanged at the valence band's top and no reservoir for its atoms. Its nearest atoms are in Å from its middle. An atom's moment is the spin in its share of the cell, which can be a neighbour's dangling bond's. A small v is a vacancy.", "notes_with_values_in_HSE06_unless_they_name_another_method": ["Some of these results are doubtful; see the notes after them."], "band_gap_eV": {"HSE06": 6.45, "PBE0": 7.23, "r2SCAN": 5.24}, "binding_energies": {"at_fixed_charge": [{"reaction": "F_O(+1) + P_Si(+1) → F_O–P_Si(+2)", "binding_eV": {"HSE06": -1.16, "PBE0": -1.16, "r2SCAN": -1.17, "r2SCAN_in_the_large_cell": -1.17}}, {"reaction": "F_O(-1) + P_Si(+1) → F_O–P_Si(0)", "binding_eV": {"HSE06": 1.96, "PBE0": 1.96, "r2SCAN": 1.99, "r2SCAN_in_the_large_cell": 2.0}}, {"reaction": "F_O(-1) + P_Si(-3) → F_O–P_Si(-4)", "binding_eV": {"HSE06": 1.66, "PBE0": 1.67, "r2SCAN": 1.79, "r2SCAN_in_the_large_cell": 1.82}}], "by_fermi_level_in_HSE06": [{"fermi_level": "the valence band's top", "reaction": "F_O(+1) + P_Si(+1) → F_O–P_Si(+2)", "binding_eV": {"HSE06": -1.16}}, {"fermi_level": "mid-gap", "reaction": "F_O(+1) + P_Si(+1) → F_O–P_Si(+2)", "binding_eV": {"HSE06": -1.16}}, {"fermi_level": "the host's own trapped electron's", "reaction": "F_O(-1) + P_Si(-3) → F_O–P_Si(-4)", "binding_eV": {"HSE06": 1.66}}], "between_neutral_defects_in_HSE06": {"binding_eV": {"HSE06": 2.86}, "with_their_carriers_in_the_crystal": []}, "further_apart_in_r2SCAN": {"charge": 2, "about": "Some pairings beyond nearest neighbours, on the nearest pair's kinds of site, each relaxed once at its spin, with no search. A negative energy means that it's bound more strongly.", "pairings": [{"sites_apart_Å": 3.32, "energy_above_the_nearest_pair_eV": {"r2SCAN": -0.9}}, {"sites_apart_Å": 3.56, "energy_above_the_nearest_pair_eV": {"r2SCAN": -0.92}}, {"sites_apart_Å": 4.01, "energy_above_the_nearest_pair_eV": {"r2SCAN": -0.86}}, {"sites_apart_Å": 4.36, "energy_above_the_nearest_pair_eV": {"r2SCAN": -0.96}}]}}, "stable_charges_in_HSE06": [2, 0, -4], "charge_transition_levels": [{"transition": "(+2/0)", "above_valence_band_eV": {"HSE06": 3.86, "PBE0": 4.25, "r2SCAN": 3.03, "r2SCAN_in_the_large_cell": 3.03}, "below_conduction_band_in_HSE06_eV": 2.6}, {"transition": "(0/-4)", "above_valence_band_eV": {"HSE06": 5.99, "PBE0": 6.39, "r2SCAN": 5.13, "r2SCAN_in_the_large_cell": 5.14}, "below_conduction_band_in_HSE06_eV": 0.46}], "levels_of_metastable_charges_between": [{"transition": "(+2/+1)", "above_valence_band_eV": {"HSE06": 4.49, "r2SCAN": 3.55}, "below_conduction_band_in_HSE06_eV": 1.96}, {"transition": "(+1/0)", "above_valence_band_eV": {"HSE06": 3.22, "r2SCAN": 2.52}, "below_conduction_band_in_HSE06_eV": 3.23}, {"transition": "(-1/-2)", "above_valence_band_eV": {"HSE06": 5.3, "r2SCAN": 4.59}, "below_conduction_band_in_HSE06_eV": 1.15}, {"transition": "(-2/-3)", "above_valence_band_eV": {"HSE06": 6.35, "r2SCAN": 5.45}, "below_conduction_band_in_HSE06_eV": 0.11}, {"transition": "(-3/-4)", "above_valence_band_eV": {"HSE06": 5.59, "r2SCAN": 4.75}, "below_conduction_band_in_HSE06_eV": 0.86}], "parts_alone": {"F_O": {"stable_charges_in_HSE06": [1, -1], "charge_transition_levels": [{"transition": "(+1/-1)", "above_valence_band_eV": {"HSE06": 5.41, "PBE0": 5.81, "r2SCAN": 4.61, "r2SCAN_in_the_large_cell": 4.61}, "below_conduction_band_in_HSE06_eV": 1.04}], "levels_of_metastable_charges_between": [{"transition": "(+1/0)", "above_valence_band_eV": {"HSE06": 5.78, "PBE0": 6.17, "r2SCAN": 4.99, "r2SCAN_in_the_large_cell": 4.99}, "below_conduction_band_in_HSE06_eV": 0.68}, {"transition": "(0/-1)", "above_valence_band_eV": {"HSE06": 5.05, "PBE0": 5.45, "r2SCAN": 4.23, "r2SCAN_in_the_large_cell": 4.23}, "below_conduction_band_in_HSE06_eV": 1.4}]}, "P_Si": {"stable_charges_in_HSE06": [1, -1, -3], "charge_transition_levels": [{"transition": "(+1/-1)", "above_valence_band_eV": {"HSE06": 5.6, "PBE0": 6.0, "r2SCAN": 4.79, "r2SCAN_in_the_large_cell": 4.79}, "below_conduction_band_in_HSE06_eV": 0.85}, {"transition": "(-1/-3)", "above_valence_band_eV": {"HSE06": 6.22, "PBE0": 6.62, "r2SCAN": 5.37, "r2SCAN_in_the_large_cell": 5.39}, "below_conduction_band_in_HSE06_eV": 0.23}], "levels_of_metastable_charges_between": [{"transition": "(+1/0)", "above_valence_band_eV": {"HSE06": 5.96, "PBE0": 6.35, "r2SCAN": 5.07, "r2SCAN_in_the_large_cell": 5.07}, "below_conduction_band_in_HSE06_eV": 0.5}, {"transition": "(0/-1)", "above_valence_band_eV": {"HSE06": 5.25, "PBE0": 5.65, "r2SCAN": 4.52, "r2SCAN_in_the_large_cell": 4.51}, "below_conduction_band_in_HSE06_eV": 1.2}, {"transition": "(-2/-3)", "above_valence_band_eV": {"HSE06": 5.42, "r2SCAN": 4.68}, "below_conduction_band_in_HSE06_eV": 1.04}]}}, "states": [{"method": "HSE06", "charge": 2, "stable_for_fermi_levels_eV": [0.0, 3.86], "net_spin_μB": 0, "structure": "One P lies on a 4-fold site of Si, with 3 O at 1.50 Å and 1 F at 1.60 Å. One F lies on a 3-fold site of O, with 1 P at 1.60 Å, 8 O at 2.33 to 2.90 Å and 2 Zr at 2.43 to 2.64 Å. Those two atoms are 1.60 Å apart.", "energy_eV": {"HSE06": -364.396}, "of_which_Kumagai_Oba_correction_eV": 0.517, "nearest_atoms": ["P 0.00 0.66 0.45", "F 0.00 -0.66 -0.45", "O -1.19 0.56 1.36", "O 1.19 0.56 1.36", "O 0.00 1.66 -0.67", "Zr 0.00 -3.00 -1.13", "Zr 0.00 0.56 -2.80", "O 0.00 -1.59 -2.97", "O -1.20 -2.81 0.75", "O 1.20 -2.81 0.75", "O 2.03 0.48 -2.19", "O -2.03 0.49 -2.19"], "next_state_found": {"method": "HSE06", "higher_by_eV": {"HSE06": 0.37}, "net_spin_μB": 0, "structure": "One P lies 0.92 Å from a 4-fold site of Si, with 4 O at 1.50 to 1.64 Å. One F lies on a 3-fold site of O, with 2 Zr at 2.12 to 2.18 Å, 2 O at 2.40 to 2.62 Å and 1 P at 2.67 Å. Those two atoms are 2.67 Å apart."}}, {"method": "HSE06", "charge": 1, "stable_for_fermi_levels_eV": null, "net_spin_μB": 1, "structure": "One P lies 0.90 Å from a 4-fold site of Si, with 3 O at 1.53 to 1.54 Å. One F lies on a 3-fold site of O, with 2 Zr at 2.09 to 2.23 Å, 2 O at 2.40 to 2.46 Å and 1 P at 2.65 Å. Those two atoms are 2.65 Å apart. Its largest moments, in μB, are 0.49 on P.", "energy_eV": {"HSE06": -359.906}, "of_which_Kumagai_Oba_correction_eV": 0.128}, {"method": "HSE06", "charge": 0, "stable_for_fermi_levels_eV": [3.86, 5.99], "net_spin_μB": 0, "structure": "One P lies between the sites, with 3 O at 1.56 to 1.58 Å and 1 Si at 2.33 Å. One F lies on a 3-fold site of O, with 2 Zr at 2.07 to 2.21 Å and 2 O at 2.39 to 2.48 Å. A 4-fold site of Si is empty, 1.11 Å from the P and 1.78 Å from the F. Those two atoms are 2.86 Å apart.", "energy_eV": {"HSE06": -356.684}, "of_which_Kumagai_Oba_correction_eV": 0, "nearest_atoms": ["P 0.00 1.11 0.71", "F 0.00 -1.21 -0.95", "O 0.00 1.27 -0.84", "O 1.18 0.24 1.31", "O -1.17 0.23 1.31", "Zr 0.00 -3.26 -1.28", "Zr 0.00 0.07 -2.75", "Si 0.00 3.23 1.68", "O -0.01 -2.01 -3.21", "O 0.00 2.20 3.01", "O 1.25 3.56 0.63", "O -1.25 3.56 0.63", "O -2.08 0.09 -2.33", "O 2.08 0.09 -2.33", "O -1.21 -3.19 0.64", "O 1.21 -3.19 0.65", "Zr 0.00 0.07 3.36", "O 2.09 -3.21 -1.68"], "next_state_found": {"method": "HSE06", "higher_by_eV": {"HSE06": 0.64}, "net_spin_μB": 0, "structure": "One F lies 0.88 Å from a 3-fold site of O, with 2 Zr at 2.08 to 2.16 Å, 4 O at 2.27 to 2.66 Å and 1 P at 2.33 Å. One P lies on a 4-fold site of Si, with 3 O at 1.61 to 1.64 Å. Those two atoms are 2.33 Å apart."}}, {"method": "HSE06", "charge": -1, "stable_for_fermi_levels_eV": null, "net_spin_μB": 1, "structure": "One P lies on a 4-fold site of Si, with 3 O at 1.62 to 1.64 Å. One F lies between the sites, with 2 Zr at 2.10 to 2.18 Å, 4 O at 2.32 to 2.56 Å, 1 P at 2.41 Å and 1 Si at 2.71 Å. A 3-fold site of O is empty, 1.56 Å from the P and 1.19 Å from the F. Those two atoms are 2.41 Å apart. Its largest moments, in μB, are 0.38 on Zr and 0.25 on Zr.", "energy_eV": {"HSE06": -349.96}, "of_which_Kumagai_Oba_correction_eV": 0.111}, {"method": "HSE06", "charge": -2, "stable_for_fermi_levels_eV": null, "net_spin_μB": 0, "structure": "One F lies on a 3-fold site of O, with 2 Zr at 2.07 to 2.22 Å and 2 O at 2.38 to 2.56 Å. One P lies between the sites, with 2 O at 1.61 Å and 1 Si at 2.26 Å. A 4-fold site of Si is empty, 1.77 Å from the F and 1.88 Å from the P. Those two atoms are 2.92 Å apart.", "energy_eV": {"HSE06": -344.661}, "of_which_Kumagai_Oba_correction_eV": 0.434}, {"method": "HSE06", "charge": -3, "stable_for_fermi_levels_eV": null, "net_spin_μB": 1, "structure": "One F lies on a 3-fold site of O, with 2 Zr at 2.04 to 2.22 Å and 2 O at 2.38 to 2.48 Å. One P lies between the sites, with 2 O at 1.63 to 1.65 Å and 1 Si at 2.29 Å. A 4-fold site of Si is empty, 1.78 Å from the F and 1.85 Å from the P. Those two atoms are 3.34 Å apart. Its largest moments, in μB, are 0.48 on Zr and 0.16 on P.", "energy_eV": {"HSE06": -338.316}, "of_which_Kumagai_Oba_correction_eV": 0.983}, {"method": "HSE06", "charge": -4, "stable_for_fermi_levels_eV": [5.99, 6.45], "net_spin_μB": 0, "structure": "One F lies 0.72 Å from a 3-fold site of O, with 2 Zr at 2.10 to 2.16 Å, 4 O at 2.36 to 2.64 Å and 1 P at 2.66 Å. One P lies between the sites, with 1 O at 1.65 Å, 1 Si at 2.13 Å and 1 Zr at 2.49 Å. A 4-fold site of Si is empty, 1.98 Å from the F and 2.24 Å from the P. Those two atoms are 2.66 Å apart.", "energy_eV": {"HSE06": -332.729}, "of_which_Kumagai_Oba_correction_eV": 1.852, "nearest_atoms": ["F -0.23 0.85 1.06", "P -0.80 -1.03 -0.74", "O 0.71 -1.19 -1.39", "O 2.27 0.14 0.95", "O 1.02 1.45 -1.60", "Zr 1.09 0.22 2.56", "Si -2.25 0.12 -1.78", "Zr -2.28 0.17 1.11", "O -3.03 -0.92 -0.58", "O -1.06 0.09 3.13", "O 1.16 2.38 2.33", "Zr -2.27 -3.01 -0.33", "O -0.13 -3.45 0.10", "O -2.37 2.31 1.60", "O -1.15 0.43 -3.06", "O -0.20 3.50 0.13", "O -1.01 -3.36 -2.35", "Zr 0.96 0.28 -3.21", "O -2.38 1.47 -0.78", "Si 1.04 3.51 1.17", "O -2.34 -1.92 1.65"], "next_state_found": {"method": "HSE06", "higher_by_eV": {"HSE06": 0.41}, "net_spin_μB": 0, "structure": "One F lies on a 3-fold site of O, with 2 Zr at 2.02 to 2.28 Å and 2 O at 2.41 to 2.60 Å. One P lies between the sites, with 1 O at 1.64 Å, 1 Si at 2.12 Å and 1 Zr at 2.47 Å. A 4-fold site of Si is empty, 1.77 Å from the F and 2.26 Å from the P. Those two atoms are 3.76 Å apart. Of the host's other atoms, these have drawn together: Zr–O from 2.28 to 1.87 Å."}}], "search": {"charges_tried": [-8, -7, -6, -5, -4, -3, -2, -1, 0, 1, 2], "r2SCAN_relaxations_in_the_small_cell": 643, "r2SCAN_relaxations_in_the_main_cell": 74, "HSE06_relaxations": 39}, "host_crystal": {"lattice": "relaxed in r²SCAN", "primitive_cell_Å": ["3.3118 3.3118 2.9941", "-3.3118 -3.3118 2.9941", "3.3118 -3.3118 -2.9941"], "atoms_Å": ["Zr 0.0000 -1.6559 0.7485", "Zr 3.3118 -1.6559 2.2456", "Si 3.3118 -1.6559 -0.7485", "Si 0.0000 -1.6559 3.7426", "O 3.3118 -2.8747 -1.8211", "O 0.0000 -0.4371 4.8152", "O 1.2188 -1.6559 2.6700", "O 2.0930 -1.6559 0.3241", "O 0.0000 -3.7489 1.1729", "O 3.3118 0.4371 1.8211", "O -1.2188 -1.6559 2.6700", "O 4.5306 -1.6559 0.3241"], "static_permittivity_in_r2SCAN_xx_yy_zz": [12.6, 12.6, 11.9], "supercells": {"small": {"atoms": 96, "nearest_image_Å": 11.1}, "main": {"atoms": 180, "nearest_image_Å": 13.8, "matrix": [[-3, -2, -2], [2, 0, -1], [0, -1, 2]], "k_point": [0.23, -0.23, -0.25]}, "large": {"atoms": 360, "nearest_image_Å": 16}}}, "notes_on_the_results": {"notes_with_values_in_HSE06_unless_they_name_another_method": ["F_O–P_Si(-4) has more electrons than such parts usually hold, near the conduction band, so some may be the host's own.", "F_O(-1) has more of the host's atoms off their sites than at +1, so its further carriers may be held by the rearranged host as much as by the defect.", "P_Si(-3) has more electrons than such parts usually hold, near the conduction band, so some may be the host's own.", "In HSE06 the host traps an electron by itself, 0.09 eV from the band's edge, so a further one that a defect holds no more than 0.05 eV deeper isn't counted."]}, "run_times": ["search of many r²SCAN relaxations, four at a time, in the small cell, 15 runs (96 atoms): 924 to 2,793 s each on 16 vCPUs (AMD EPYC).", "r²SCAN relaxation, in the main cell, 79 runs: 53 to 537 s each on 8 vCPUs (AMD EPYC, Intel Xeon).", "HSE06 band edges, in the primitive cell (12 atoms): 13 s on 32 vCPUs (AMD EPYC).", "r²SCAN band edges, in the primitive cell, 2 runs (12 atoms): 6 to 14 s each on 32 vCPUs (AMD EPYC).", "HSE06 relaxation, in the main cell, 40 runs: 6 to 30 s each on one H100.", "r²SCAN relaxation, in the large cell, 4 runs: 5 to 9 s each on one H100.", "PBE0 relaxation, in the main cell, 4 runs: 6 to 7 s each on one H100.", "PBE0 band edges, in the primitive cell (12 atoms): 22 s on 32 vCPUs (AMD EPYC)."]}